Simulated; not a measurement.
{"formula": "CdAlSbTe", "space_group": "R3m", "property": "large polarons", "method": {"name": "r²SCAN+rVV10, by Fröhlich's model and Feynman's solution of it, from the band masses, the Born charges and the vibrations at Γ, with the response to a field in r²SCAN", "program": "dft", "known_error": "In our tests on six simple semiconductors and halides, the electrons' coupling lay within 20% of the value that follows from measurements in five (listed by Devreese, arXiv:cond-mat/0004497) and was half of it in CuCl (whose measured phonon we took from memory), and holes, edges of d or f bands and compounds of Pb, Bi or Po weren't tested."}, "notes": ["Spin–orbit coupling is left out. Where the edge is made of the p, d or f levels of Sb or Te, it can change a mass severalfold, and the other values change with the mass.", "Masses are in electron masses, at the polar phonons' energy from each band edge, and α is the Fröhlich coupling. The model leaves out short-range forces, which can trap a carrier whatever its α.", "The remaining notes are on the crystal's structure and ground state.", "The gap in r²SCAN+rVV10 is typically 20 to 30% too narrow, by our tests.", "With spin–orbit coupling a gap in r²SCAN+rVV10 is usually too narrow, so it needn't be nearer the real one than the gap without."], "caution": "Some of these results are doubtful; see the notes after them.", "values": {"electron_frohlich_coupling": 0.172, "electron_polaron_binding_meV": 4.3, "electron_polaron_mass_m_e": 0.1, "hole_frohlich_coupling": 0.346, "hole_polaron_binding_meV": 8.7, "hole_polaron_mass_m_e": 0.4, "mean_longitudinal_polar_phonon_meV": 25}, "structure": {"cell": {"a": 4.44, "c": 22.177}, "sites": [["Cd", "3a", 0, 0, 0], ["Al", "3a", 0, 0, 0.4946], ["Sb", "3a", 0, 0, 0.1249], ["Te", "3a", 0, 0, 0.614]], "relaxed_in": "r²SCAN+rVV10", "starting_structure": "a calculated one from the Materials Project"}, "ground_state": {"method": "r²SCAN+rVV10", "program": "dft", "energy_above_hull_meV_per_atom": 15, "magnetic_order": "none"}, "notes_on_the_results": {"notes": ["ε∞ is 8.96 and ε₀ is 11.2, and 1/ε∞ − 1/ε₀, as a mean over directions, is 0.0223. The longitudinal polar modes that screen most lie between 18 and 40 meV.", "Electrons, at Γ: the conductivity mass is 0.10, and α uses ⟨√m⟩² = 0.10. Summed over the polar modes, α is 0.17, and with a mean phonon of 25 meV the length √(ħ/2mω) is 39.1 Å. The polaron is bound by 4.3 meV, and its mass is 0.10.", "Holes, at Γ: the conductivity mass is 0.38, and α uses ⟨√m⟩² = 0.41, over 2 bands. Summed over the polar modes, α is 0.35, and with a mean phonon of 25 meV the length √(ħ/2mω) is 19.3 Å. The polaron is bound by 8.7 meV, and its mass is 0.40. With the band's anisotropy, the coupling is taken to add to the polaron's mass as α = 0.38 would in a round band. By direction and band, the masses run from about 0.082 to 2.1 or more, so one mass stands for them only roughly.", "With so narrow a calculated gap, ε∞ and a light band's mass can be far off, and the polarons' values with them."]}, "run_times": {"this_property": ["r²SCAN+rVV10 finite-difference Γ-point phonons with their ground state (4 atoms, 196 k-points): 40 s on 4 vCPUs (Intel Xeon 6975P-C).", "r²SCAN DFPT permittivity and Born charges with their ground state (4 atoms, 196 k-points, 784-point k-mesh for the density and further k-points of its own for the field's response): 1.9 min on 4 vCPUs (Intel Xeon 6975P-C).", "r²SCAN+rVV10 single point with band energies, 2 runs (4 atoms, 75 k-points): 3 s (bands at 5 k-points) and 5 s (bands at 56 k-points) on 4 vCPUs (AMD EPYC).", "Together these used 11 vCPU-minutes."]}}